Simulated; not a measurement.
{"formula": "MnPd3Te8", "space_group": "C2/m", "property": "relaxed structure and formation energy", "method": {"name": "r²SCAN+rVV10", "program": "dft", "known_error": "On layered crystals in our tests, it missed measured formation enthalpies by 0.08 eV per atom and volumes by 1.9% on average. Its competing phases and elements may have used any of our builds. Put on one zero, their energies agreed within 0.13 meV per atom in nine of ten, but about one magnetic run in fifty ended in another state."}, "notes": ["A learned potential took the relaxation's first steps, and DFT finished it. No distortion of lower symmetry was looked for, except any that an order of spins or orbitals brings, so the crystal may be unstable against one.", "The values with spin–orbit coupling rest on a further run, with no atom moved and the spins started along c. All the others leave it out.", "The hull is built from a list of measured and predicted phases of these elements, in the same method. Most of those were relaxed by a learned potential and then loosely by DFT, which in a few left the potential's cell as it was.", "In our tests the cohesive energies of 22 transition metals missed by 0.4 eV per atom on average, and a compound carries its elements' errors in proportion.", "The states at the Fermi level are averaged over about 0.1 eV.", "A label such as Pd1 counts that element's sites, in the structure's order.", "Our list of phases has no other structure of this formula, so none was compared.", "r²SCAN+rVV10 can give a metal moments that are too large, or that the real one lacks, and can choose the wrong order."], "caution": "Some of these results are doubtful; see the notes after them.", "values": {"formation_energy_eV_per_atom": -0.346, "energy_above_hull_meV_per_atom": 18, "cohesive_energy_eV_per_atom": 3.42, "band_gap_eV": 0.0, "states_at_fermi_level_per_eV_per_atom": 0.48, "unenhanced_sommerfeld_coefficient_mJ_per_K2_per_mol_of_atoms": 1.13, "density_g_per_cm3": 7.74, "volume_Å3_per_atom": 24.94, "magnetic_order": "antiferromagnetic", "kind_of_order_is_decided_in_this_method": false, "net_moment_μB_per_formula_unit": 0.0, "formation_energy_with_spin_orbit_eV_per_atom": -0.344, "band_gap_with_spin_orbit_eV": 0.0, "states_at_fermi_level_with_spin_orbit_per_eV_per_atom": 0.49, "dimensions_of_bonding": 2, "is_polar": false, "nearest_neighbours_Å": {"Pd–Te": 2.7, "Mn–Te": 2.73}, "neighbours": {"Mn": "6 Te at 2.73 Å [MnTe₆ octahedron, angles 84 to 96°]", "Pd1": "6 Te at 2.72 Å [PdTe₆ octahedron, angles 84 to 96°]", "Pd2": "6 Te (2 at 2.70, 2 at 2.71 and 2 at 2.72 Å) [PdTe₆ octahedron, angles 83 to 97°]", "Te1": "2 Pd at 2.70 Å and 1 Mn at 2.73 Å", "Te2": "3 Pd (2 at 2.71 and 1 at 2.72 Å)", "Te3": "2 Pd at 2.72 Å and 1 Mn at 2.73 Å"}, "lowest_mixture_of_other_formulas": [{"formula": "PdTe2", "space_group": "P-3m1", "share_of_atoms": 0.75, "formation_energy_eV_per_atom": -0.349, "structure_is_from": "the Materials Project"}, {"formula": "MnTe2", "space_group": "P-3m1", "share_of_atoms": 0.25, "formation_energy_eV_per_atom": -0.41, "structure_is_by_analogy": true}], "energy_above_that_mixture_meV_per_atom": 18}, "structure": {"cell": {"a": 10.589, "b": 8.085, "c": 8.764, "beta": 127.1}, "sites": [["Mn", "2a", 0, 0, 0], ["Pd", "2b", 0, 0.5, 0], ["Pd", "4f", 0.25, 0.25, 0.5], ["Te", "4i", 0.0387, 0, 0.3369], ["Te", "4i", 0.4634, 0, 0.6655], ["Te", "8j", 0.2158, 0.2506, 0.1661]], "relaxed_in": "r²SCAN+rVV10", "before_relaxation": {"source": "a calculated one from the Alexandria database", "space_group": "C2/m", "cell": {"a": 10.701, "b": 8.122, "c": 8.831, "beta": 127.28}, "sites": [["Mn", "2a", 0, 0, 0], ["Pd", "2b", 0, 0.5, 0], ["Pd", "4f", 0.25, 0.25, 0.5], ["Te", "4i", 0.0382, 0, 0.3291], ["Te", "4i", 0.4642, 0, 0.6674], ["Te", "8j", 0.2124, 0.2455, 0.1626]]}}, "notes_on_the_results": {"notes": ["Through its 6 Te, Mn shares edges with 6 Pd. Through its 6 Te, each Pd shares edges with 2 Mn and 4 Pd.", "The strongest bonds, judged by their lengths, form layers, and the shortest contact between those is Te–Te at 3.40 Å.", "The formation energy is relative to antiferromagnetic δ-Mn (lower in r²SCAN+rVV10 than its usual form), fcc Pd (ferromagnetic in r²SCAN+rVV10, unlike the real metal; the moments lower that metal by about 10 meV per Pd atom) and trigonal Te.", "The MnTe₂ in the mixture lies 5 meV per atom below a measured form, which is in space group Pa-3 (COD 1011352).", "The relaxed crystal is itself among the listed phases, one from Alexandria.", "The magnetic order is undecided, since the lowest states are too close to rank with confidence."]}, "run_times": {"relaxation_and_ground_state": ["The learned potential PET-OMat, first guess at the structure, which DFT may not use (12 atoms): 7 s on 4 vCPUs (Intel Xeon).", "r²SCAN+rVV10 single point, 8 runs (spin-polarised): from 27 s (12 atoms, 36 k-points) to 5.4 min (24 atoms, 80 k-points, light settings) on 4 vCPUs, summing to 12 min.", "r²SCAN+rVV10 single point (24 atoms, 80 k-points, spin-polarised, light settings): 47 s on 16 vCPUs (AMD EPYC).", "r²SCAN+rVV10 relaxation, 3 runs (spin-polarised): from 36 s (12 atoms, 144 k-points, 7 steps) to 84 s (24 atoms, 150 k-points, 5 steps) on 16 vCPUs (AMD EPYC), summing to 2.9 min.", "r²SCAN+rVV10 relaxation, 2 runs (spin-polarised): 5 s (12 atoms, 300 k-points, 5 steps) and 8 s (24 atoms, 72 k-points, 8 steps) on one H100 GPU.", "r²SCAN+rVV10 single point with band energies (24 atoms, 150 k-points, bands at 133 k-points, spin-polarised): 2.0 min on 16 vCPUs (AMD EPYC).", "r²SCAN+rVV10 single point with density of states (24 atoms, 36 k-points, 288-point k-mesh for the density of states, spin-polarised): 58 s on 16 vCPUs (AMD EPYC).", "r²SCAN+rVV10+SOC single point with density of states (24 atoms, 36 k-points, 288-point k-mesh for the density of states): 10 s on one H100 GPU.", "Together these used 2.6 vCPU-hours and 24 s of an H100."]}}